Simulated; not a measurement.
{"formula": "Ba2Y(CO3)2F3", "space_group": "Pbcn", "property": "point defect", "of": {"defect": "Mg on Y's site"}, "method": {"name": "r²SCAN supercell at one k-point, searched from several starting structures in PBEsol, corrected for its size, and set against HSE06's band edges", "program": "VASP 6.6.1, with our DFT code for the band edges and the permittivity, and pydefect 0.10.1 for the correction", "known_error": "Twenty-four acceptors' levels were 0.26 eV from measured ones on average, and mostly too deep, and localised holes were up to 0.8 eV too deep; formation energies were 0.5 eV off for Schottky and Frenkel pairs, nearly all in halides, and a like calculation of neutral oxygen vacancies was 0.8 eV off."}, "notes": ["Charges from +1 to −1 were calculated, in a supercell of 112 atoms whose images lie 11.7 Å apart. There, at one mean-value k-point, away from Γ, VASP relaxed nine defect structures with PBEsol, and then, with r²SCAN, the best at each charge that the defect held. A relaxation stops, often at its first step in the second functional, once it is predicted to gain under 4 meV more in the first or 8 meV in the second, and that gain is counted. One that runs out of steps may have up to 50 meV left. The size correction (after Kumagai and Oba) uses a static permittivity of 7.8 to 9.8 by axis.", "The remaining notes are on the crystal's structure and ground state.", "The gap in r²SCAN is typically 20 to 30% too narrow, by our tests."], "caution": "Some of these results are doubtful; see the notes after them.", "structure": {"cell": {"a": 9.467, "b": 6.96, "c": 11.805}, "sites": [["Ba", "8d", 0.1203, 0.2382, 0.0711], ["Y", "4c", 0, 0.7726, 0.25], ["C", "8d", 0.1943, 0.4795, 0.3204], ["O", "8d", 0.0894, 0.4797, 0.8862], ["O", "8d", 0.1876, 0.4562, 0.7176], ["O", "8d", 0.202, 0.1197, 0.8552], ["F", "4c", 0, 0.1003, 0.25], ["F", "8d", 0.0941, 0.1504, 0.578]], "relaxed_in": "r²SCAN", "starting_structure": "a measured one from the Crystallography Open Database"}, "values": {"host_band_gap_eV": 7.36, "stable_charges": [0, -1], "further_charges_may_be_stable": true, "transition_levels": [{"charges": "0/-1", "above_valence_band_eV": 2.12, "below_conduction_band_eV": 5.25, "kind": "hole localised at the defect"}], "formation_energy_with_fermi_level_at_valence_band_top_eV": {"0": 1.44, "-1": 3.55}, "formation_energy_with_fermi_level_in_mid_gap_eV": -0.13, "growth_for_these_energies": {"favours_the_defect": "most", "chemical_potentials_from_elements_at_0_K_eV": {"Mg": -5.94, "Y": -9.81}, "in_equilibrium_with": ["O₂ gas at 1000 K and 1 bar", "solid BaCO₃ from the Materials Project", "solid CO₂ from the Materials Project", "solid Ba₂Mg₃F₁₀ from the Materials Project", "solid Ba₂Mg₇F₁₈ (structure by analogy)"]}, "unpaired_electrons": {"0": 1, "-1": 0}, "capture_of_a_carrier": {"charge_before": 0, "captures": "electron", "zero_phonon_line_eV": 5.25, "relaxation_energy_eV": 1.19, "mean_phonon_energy_meV": 84, "huang_rhys_factor": null, "classical_barrier_to_nonradiative_capture_eV": 3.46, "emission_peak_if_radiative_eV": 4.06, "emission_width_at_300_K_eV": 0.77}}, "ground_state": {"method": "r²SCAN", "program": "our DFT code", "energy_above_hull_meV_per_atom": 0, "magnetic_order": "none"}, "notes_on_the_results": {"notes": ["Aligned by the mean electrostatic potential, HSE06's valence-band top lies 0.88 eV below r²SCAN's, and its conduction-band bottom 0.44 eV above r²SCAN's, whose gap is 6.05 eV with the supercell's settings. Unless it is said below, a deep level stays put while those edges move, so its depth changes by that edge's shift.", "At the level (0/−1) the hole is localised on and around one O (one with 3 Ba and 1 C neighbours). Its energy is taken from the orbital that it empties, in the distorted cell with that orbital filled, since r²SCAN would spread it out, and moves with the valence-band top from r²SCAN to HSE06. It isn't known whether the defect can turn positive, since no starting structure put a second hole into the first one's distortion.", "At a charge of −1, it has 3 F at 2.09 Å and 4 O at 2.22 to 2.36 Å, where Y had 3 F at 2.28 Å and 6 O at 2.40 to 2.53 Å (of which 2 O are now 3.17 Å away), and lies 0.3 Å off the site. At a charge of 0 the defect has the localised hole. 48% of its orbital is on one O, with 47% in all on two more O nearby. The first O's bond to C, of 1.29 Å, hardly changes, and its 3 bonds to Ba, of 2.65 to 3.38 Å, lengthen by between 0.07 and 0.43 Å. The O moves 0.30 Å relative to those neighbours.", "At a charge of 0 the defect can capture an electron from the conduction-band bottom, which frees 5.25 eV. The atoms then move, by 5.1 amu^½ Å in mass-weighted distance, and give 1.19 eV to phonons, so the emission peaks at 4.06 eV. Of that relaxation, 0.41 eV is the correction for the cell's size, mostly for the ions' polarisation beyond it. The motion and its forces are only those within the cell. By the forces that set off that motion, the phonons' mean energy is 84 meV, and so the Huang–Rhys factor is 14. That makes the band 0.74 eV wide at half its height in the cold, and 0.77 eV at 300 K. The two states' parabolas cross 3.5 eV up, which is the classical barrier to capture without light. Any error in HSE06's gap passes into these energies. Stiff modes rule the phonons' mean energy, and far softer ones the atoms' motion, so that Huang–Rhys factor can't be trusted. The electron is taken from its band's edge, though by this method it first traps itself in this crystal, by 1.87 eV, which would lower the zero-phonon line by as much. In our tests in GaN, this method's emission peaks were 0.15 to 0.9 eV too low.", "These further numbers aren't settled. A state at a charge of +1 isn't counted, since this method can't put a further, loosely held hole on the same footing as the trapped first one. If it is counted, then by r²SCAN's own states, at +1, 0 and −1, without the trapped one, (+1/0) lies 0.56 eV above the valence-band top.", "By this method a hole also traps itself in the perfect crystal, by 1.07 eV, so no more than the rest of its depth binds it to the defect.", "F₂ and O₂ are taken as no richer than at 1000 K and 1 bar, and all else is at 0 K. With the Fermi level less than 3.81 eV below the conduction-band bottom its energy is below zero, so it would form until it had pushed the Fermi level back.", "Only the nearest neighbours are listed, so longer bonds may be left out. HSE06 often makes so wide a gap too narrow, by a few tenths of an eV or, in the widest, by over 2 eV, so levels may lie further from one edge or both than is given, and one just inside the true gap may be missed. The edges' error also passes into the formation energies of charged states, and of those with a shallow or localised carrier."]}, "run_times": {"this_property": ["Our DFT code, r²SCAN single point (56 atoms, 12 k-points): 17 s on 4 vCPUs (AMD EPYC 9R45).", "Our DFT code, HSE06 single point with band energies (56 atoms, 8 k-points, bands at 5 k-points): 6.5 min on 32 vCPUs (AMD EPYC).", "Our DFT code, r²SCAN single point with band energies (56 atoms, 45 k-points, bands at 4 k-points): 25 s on 16 vCPUs (AMD EPYC).", "Our DFT code, r²SCAN DFPT Γ-point phonons, permittivity and Born charges with their ground state (56 atoms, 12 k-points, further k-points of its own for the field's response): 4.3 min on 16 vCPUs (AMD EPYC).", "pydefect, finite-size charge corrections, 18 runs: 2 to 4 s each on 4 vCPUs, summing to 52 s.", "Its runs, timed or not, include those on the perfect crystal, and any on an element, but not those behind its hull of competing phases."]}}